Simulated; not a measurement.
{"formula": "BaCu2Se2", "space_group": "I4/mmm", "property": "Seebeck coefficient against doping and temperature", "of": {"carriers": "electrons"}, "method": {"name": "Boltzmann equation at a constant relaxation time, on HSE06's bands with spin–orbit coupling, as our own script fitted them to its levels and r²SCAN's", "program": "The DFT code and BoltzTraP2 26.3.1", "known_error": "In our tests on 16 doped crystals with gaps under 1 eV in r²SCAN, it missed 66 measured coefficients by 20 μV/K in the median, and nine in ten by under 70."}, "notes": ["BoltzTraP2 interpolated the bands from 157 k-points that symmetry leaves distinct, and misses further points near the edges by about 1 meV.", "Each mass is that of one parabolic band with as many electrons and the same conductivity or Seebeck coefficient.", "While one sign of carrier conducts, the coefficient depends on how the relaxation time changes with energy, and not on its length. The second set of values has scattering in proportion to the density of states, which in doped crystals missed measurements by more, nearly always falling short, and sometimes had the wrong sign.", "The highest power factor is sought among the dopings of 10¹⁷ to 10²¹ per cm³ that give the coefficient the carriers' own sign, and leave the Fermi level within 0.5 eV of the gap.", "Doping only moves the Fermi level in the static crystal's bands, which is crude at 10²¹ per cm³. Phonon drag and polarons are left out, and whether the crystal can be so doped or so heated isn't calculated.", "The remaining notes are on the crystal's structure and ground state.", "A real form can lie above another if it is made at high pressure or temperature. DFT can also misrank two forms, as r²SCAN puts rutile above anatase, and hcp Co above bcc.", "r²SCAN puts Cu's and Ag's filled d levels too high, so such a compound's gap is typically 0.6 to 1.1 eV too narrow, and can close."], "caution": "Some of these results are doubtful; see the notes after them.", "values": {"net_doping_per_cm3": [1e+18, 1e+19, 1e+20, 1e+21], "seebeck_coefficient_microvolt_per_K": {"300 K": [-441, -250, -97, -22], "600 K": [-536, -340, -156, -46], "900 K": [-582, -388, -196, -69]}, "seebeck_coefficient_with_scattering_by_density_of_states_microvolt_per_K": {"300 K": [-370, -183, -68, 12], "600 K": [-481, -287, -124, 5], "900 K": [-539, -344, -163, -7]}, "seebeck_coefficient_by_axis_microvolt_per_K": {"a": {"300 K": [-442, -252, -97, -19], "600 K": [-537, -341, -156, -39], "900 K": [-583, -388, -196, -60]}, "c": {"300 K": [-384, -188, 10, -195], "600 K": [-445, -247, -57, -232], "900 K": [-427, -415, -319, -243]}}, "conductivity_over_relaxation_time_1e18_per_ohm_m_s": {"300 K": [0.078, 0.77, 6.7, 47], "600 K": [0.069, 0.68, 6.3, 47], "900 K": [0.063, 0.63, 6.0, 47]}, "conductivity_over_relaxation_time_by_axis_1e18_per_ohm_m_s": {"a": {"300 K": [0.12, 1.1, 10, 69], "600 K": [0.1, 1.0, 9.5, 68], "900 K": [0.094, 0.94, 8.9, 67]}, "c": {"300 K": [0.004, 0.036, 0.13, 2.8], "600 K": [0.0019, 0.018, 0.088, 5.0], "900 K": [0.0015, 0.013, 0.099, 7.1]}}, "undoped_seebeck_coefficient_microvolt_per_K": {"600 K": -335, "900 K": -308}, "undoped_seebeck_coefficient_with_scattering_by_density_of_states_microvolt_per_K": {"600 K": -385, "900 K": -457}, "undoped_seebeck_coefficient_by_axis_microvolt_per_K": {"a": {"600 K": -751, "900 K": -494}, "c": {"600 K": 1100, "900 K": 802}}, "undoped_conductivity_over_relaxation_time_1e18_per_ohm_m_s": {"600 K": 6.8e-05, "900 K": 0.0058}, "undoped_conductivity_over_relaxation_time_by_axis_1e18_per_ohm_m_s": {"a": {"600 K": 7.9e-05, "900 K": 0.0075}, "c": {"600 K": 4.6e-05, "900 K": 0.0025}}, "undoped_carriers_of_each_sign_per_cm3": {"600 K": 640000000000000.0, "900 K": 6.5e+16}, "fermi_level_above_the_conduction_band_bottom_eV": {"300 K": [-0.06, 0.0, 0.1, 0.5], "600 K": [-0.19, -0.07, 0.08, 0.48], "900 K": [-0.34, -0.16, 0.04, 0.46]}, "conductivity_mass_in_electron_masses": {"300 K": [0.36, 0.37, 0.42, 0.6], "600 K": [0.41, 0.41, 0.44, 0.6], "900 K": [0.45, 0.45, 0.47, 0.6]}, "seebeck_mass_in_electron_masses": {"300 K": [0.67, 0.68, 0.74, 0.74], "600 K": [0.7, 0.7, 0.69, 0.76], "900 K": [0.68, 0.68, 0.67, 0.79]}, "highest_power_factor_over_relaxation_time_1e10_W_per_m_K2_s": {"300 K": 6.7, "600 K": 15, "900 K": 24}, "doping_at_that_power_factor_per_cm3": {"300 K": 5e+19, "600 K": 1e+20, "900 K": 2e+20}, "seebeck_coefficient_at_that_power_factor_microvolt_per_K": {"300 K": -132, "600 K": -158, "900 K": -161}, "gap_of_these_bands_eV": 1.16}, "structure": {"cell": {"a": 4.038, "c": 13.185}, "sites": [["Ba", "2a", 0, 0, 0], ["Cu", "4d", 0, 0.5, 0.25], ["Se", "4e", 0, 0, 0.3621]], "relaxed_in": "r²SCAN", "starting_structure": "a measured one from the Crystallography Open Database"}, "ground_state": {"method": "r²SCAN", "program": "dft", "energy_above_hull_meV_per_atom": 28, "magnetic_order": "none"}, "notes_on_the_results": {"notes": ["The bands are r²SCAN's, corrected by a fit to HSE06's own levels at 42 k-points. Near the edges the fit misses a point that is left out of it by about 8 meV, on average.", "The bands have a gap of 1.16 eV, against a gap of 0.63 eV in r²SCAN with spin–orbit coupling.", "Within 0.3 eV of their bottom, the conduction bands have minima at Γ (one valley).", "The undoped values hang on the gap, and the coefficient above all on the assumption that electrons and holes have the same relaxation time. At 600 and 900 K they hold only for a perfect crystal, since a real one's defects can outnumber so few carriers. At 600 K the coefficient can be tens of μV/K off, since the sums count no state over 18 kT from the Fermi level. At 300 K the gap is too wide for the sums to give them.", "The values without an axis are for grains of all orientations side by side. It can conduct under 5% as well along c as it does at best, so the coefficient there is of little use, and a few carriers of the other sign can set it.", "The remaining notes are on the crystal's structure and ground state.", "Another structure of this formula, a measured one (COD 1521194) in space group Pnma, lies 27 meV per atom below the crystal."]}, "run_times": {"this_property": ["r²SCAN+SOC single point with band energies, 5 runs (5 atoms, 147 k-points): from 11 s (bands at 7 k-points) to 22 s (bands at 48 k-points) on 4 vCPUs (AMD EPYC), summing to 77 s.", "r²SCAN+SOC single point with band energies (5 atoms, 147 k-points, bands at 99 k-points): 13 s on 16 vCPUs (AMD EPYC).", "Gaussian-process model of a hybrid's correction to the bands, 3 runs: 1 s each on 4 vCPUs (AMD EPYC), summing to 3 s.", "HSE06+SOC single point with band energies, 2 runs (5 atoms, 75 k-points, light settings): 45 s (bands at 12 k-points) and 51 s (bands at 18 k-points) on 16 vCPUs (AMD EPYC).", "BoltzTraP2, band interpolation and Boltzmann transport (5 atoms, 5 bands, 157 irreducible k-points): 14 s on 4 vCPUs (AMD EPYC).", "BoltzTraP2, band interpolation and search for valleys (5 atoms, 5 bands, 157 irreducible k-points): 13 s on 4 vCPUs (AMD EPYC).", "Together these used 36 vCPU-minutes."]}}